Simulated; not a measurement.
{"material": "amorphous Si₁₃Se₆₈S₁₉", "family": "selector and phase-change alloys", "design": {"base": "Se", "second": "Si", "second_percent": 13, "third": "S", "third_percent": 19, "fourth": null, "fourth_percent": 0}, "nominal_atomic_percent": {"S": 19.0, "Se": 68.0, "Si": 13.0}, "method": "One cell of this glass, which learned potentials quenched from the melt and DFT then relaxed. One cell's values scatter about the glass's. The melts were cooled under a load, which was chosen to bring six trial glasses near their measured densities. So fast a quench leaves more disorder than a real glass has, and the composition may really crystallise or unmix. VASP then calculated the cells in r²SCAN+rVV10 at one k-point, without spin. A cell counts as relaxed if no force is over 0.15 eV/Å. A learned potential proposes how the ions follow a strain or a field, and directions in which it slides are pinned. That can leave one cell's modulus a fifth too high. The moduli are Voigt's averages, an upper bound. Neighbours are counted within 0.4 Å of the sum of their covalent radii but not across four-membered rings, and their means are over the atoms. The mean bond length averages each kind of bond's median. The formation energy is from the elements' crystals and molecules, whose runs had their own cutoff and k-meshes, with no correction. The electrons' responses are plain r²SCAN's. The spectrum is of independent electrons on a finer mesh, with the empty bands raised by HSE06's shift. Tauc's line is fitted where α is 100,000 to 400,000 per cm. The index is at 1550 nm, from that spectrum alone. The index leaves out the defects' absorption, below the Tauc gap or under 0.25 eV in r²SCAN. A nearly gapless cell's index can be a fifth from the others'.", "check_against_measurements": {"summary": "Against measurements on chalcogenide films and glasses, this method's mean error, and its root-mean-square error in a change, were: density 3% low and 4% (32 cases, and 1 with no value); Young's modulus 14% low and 20% (32 cases); index 7% high and 11% (18 cases); dielectric constant κ 4% high and 24% (8 cases, and 2 with no value); Tauc gap 22% low and 29% (27 cases). Over amorphous materials of all sorts, they were 1% high and 2% for 50 bond lengths, and 1% high and 13% for 53 coordination numbers. Between like materials the Tauc gap did no better than predicting no change. There were too few cases to judge dielectric constant κ. No formation energy or thermal conductivity was compared.", "properties": {"density": {"bar": "met", "least_change_taken_as_resolved": "10%"}, "Young's modulus": {"bar": "missed, with an error in a change of 20%, against a bar of 13% and 44% for predicting no change", "least_change_taken_as_resolved": "22%"}, "refractive index": {"bar": "missed, with an error in a change of 11%, against a bar of 3.5% and 22% for predicting no change", "least_change_taken_as_resolved": "13%"}, "mean bond length": {"bar": "missed, with an error in a change of 2.7% among films, against a bar of 2% and 22% for predicting no change", "least_change_taken_as_resolved": "4%"}, "mean coordination number": {"bar": "missed, with an error in a change of 13% (15% among films), against a bar of 10% and 69% for predicting no change", "least_change_taken_as_resolved": "17%"}}, "failed": {"Tauc gap, between like materials": "an error in a change of 29%, against a bar of 9% and 24% for predicting no change"}}, "atoms_in_the_cell": {"S": 19, "Se": 68, "Si": 13}, "density_g_per_cm3": 3.365, "youngs_modulus_gpa": 11.159, "mean_coordination": 2.28, "mean_bond_length_angstrom": 2.277, "formation_energy_ev_per_atom": -0.136, "bulk_modulus_gpa": 9.17, "shear_modulus_gpa": 4.301, "failures": [], "structure_from_the_learned_potential": {"cubic_cell_side_angstrom": 14.43, "positions_angstrom": {"S": [[6.293, 5.131, 9.868], [6.484, 4.57, 6.441], [10.464, 0.843, 4.621], [7.849, 6.993, 4.636], [12.386, 3.059, 6.873], [10.216, 13.188, 13.299], [2.526, 1.041, 3.291], [14.053, 0.721, 5.374], [5.527, 0.646, 2.091], [9.692, 0.568, 10.433], [0.176, 2.066, 1.077], [3.056, 8.849, 3.091], [13.375, 13.316, 0.388], [2.982, 11.292, 6.796], [10.946, 4.842, 3.924], [0.168, 4.41, 12.938], [9.369, 8.409, 4.759], [0.751, 0.955, 12.51], [6.439, 5.257, 0.252]], "Se": [[11.794, 10.234, 0.49], [8.457, 3.557, 6.127], [1.06, 9.395, 0.143], [5.903, 10.569, 9.132], [14.261, 10.558, 9.857], [7.726, 1.758, 13.829], [8.107, 14.393, 7.324], [13.128, 9.444, 11.601], [6.846, 10.97, 4.798], [1.456, 3.797, 5.846], [3.561, 2.831, 0.042], [14.052, 9.179, 7.975], [0.738, 7.364, 4.159], [11.235, 1.461, 2.597], [3.072, 6.338, 0.459], [8.767, 8.957, 13.247], [11.427, 11.149, 2.598], [8.603, 12.557, 1.794], [8.698, 7.162, 8.256], [4.352, 8.025, 1.576], [2.179, 12.237, 4.989], [12.169, 9.986, 6.785], [7.868, 3.072, 2.909], [9.918, 4.537, 0.501], [4.599, 1.447, 8.878], [6.597, 12.452, 10.358], [5.318, 8.012, 11.841], [8.603, 10.024, 6.033], [4.498, 4.088, 3.193], [8.662, 2.239, 7.988], [14.25, 4.47, 10.732], [11.896, 13.933, 7.667], [12.853, 13.42, 11.201], [2.495, 12.387, 13.002], [3.086, 10.311, 13.881], [4.616, 13.838, 10.335], [0.737, 5.605, 7.188], [12.975, 11.799, 5.554], [2.581, 9.13, 6.478], [0.253, 8.124, 12.753], [4.663, 5.86, 11.097], [13.27, 5.978, 1.365], [13.593, 6.702, 5.893], [7.779, 4.866, 11.593], [3.419, 0.729, 7.072], [0.67, 1.435, 8.771], [9.913, 4.244, 10.84], [11.785, 1.943, 13.333], [13.597, 8.014, 2.628], [11.243, 5.983, 11.541], [4.615, 0.603, 12.38], [4.257, 9.599, 10.49], [9.878, 11.728, 9.648], [1.658, 3.338, 9.764], [5.465, 7.671, 7.506], [7.651, 12.975, 3.894], [5.319, 0.602, 5.575], [10.763, 6.04, 7.834], [6.298, 2.288, 12.034], [4.319, 8.249, 5.218], [6.998, 9.645, 0.209], [2.503, 13.612, 0.633], [10.483, 8.308, 0.284], [6.911, 11.981, 0.255], [3.98, 12.099, 3.453], [12.993, 4.497, 3.107], [11.903, 7.161, 9.46], [13.683, 11.045, 3.46]], "Si": [[12.166, 14.106, 13.256], [10.076, 3.482, 2.54], [12.04, 1.112, 6.037], [14.003, 2.456, 13.485], [7.809, 3.67, 0.706], [3.986, 2.131, 2.154], [4.504, 4.686, 0.99], [10.6, 13.225, 11.21], [14.407, 2.337, 6.749], [0.598, 0.217, 0.088], [4.332, 14.318, 3.679], [9.835, 13.824, 8.644], [7.206, 6.572, 6.656]]}}, "structure_relaxed_by_dft": {"cubic_cell_side_angstrom": 14.629, "positions_angstrom": {"S": [[6.621, 5.844, 10.802], [7.035, 5.301, 5.985], [10.633, 0.57, 4.138], [8.8, 7.526, 4.699], [12.069, 2.863, 6.704], [10.289, 13.372, 13.057], [2.566, 0.682, 3.547], [14.002, 0.581, 5.424], [5.633, 0.418, 2.513], [10.162, 1.044, 10.276], [0.196, 1.474, 0.784], [3.314, 8.645, 2.97], [13.622, 12.97, 14.358], [2.996, 10.964, 6.588], [11.235, 4.74, 3.57], [0.256, 4.066, 13.083], [10.014, 9.234, 4.756], [0.816, 0.578, 12.331], [6.405, 4.916, 0.353]], "Se": [[11.376, 10.46, 0.867], [8.934, 4.19, 6.252], [1.342, 9.361, 0.085], [5.621, 11.567, 9.055], [0.716, 10.448, 9.874], [7.46, 1.407, 14.191], [7.695, 1.057, 7.68], [13.948, 9.848, 11.673], [7.27, 11.293, 5.704], [0.967, 3.768, 5.855], [3.499, 2.489, 0.365], [14.626, 9.15, 8.048], [0.524, 7.596, 4.018], [11.516, 1.361, 2.25], [3.057, 5.987, 0.572], [8.25, 8.52, 0.445], [11.513, 11.74, 2.794], [8.519, 12.922, 2.467], [9.056, 7.291, 8.487], [4.485, 7.742, 1.403], [2.176, 11.809, 4.732], [12.74, 10.236, 7.157], [8.142, 2.836, 2.955], [9.891, 4.216, 0.244], [3.949, 1.637, 8.702], [6.217, 13.503, 10.261], [6.44, 9.413, 11.907], [9.38, 10.499, 6.401], [4.537, 3.834, 3.399], [8.526, 3.194, 8.312], [14.181, 4.478, 10.996], [11.135, 13.881, 7.127], [12.788, 13.263, 10.811], [3.133, 12.22, 13.081], [3.472, 10.091, 14.087], [4.052, 14.533, 10.405], [0.196, 5.673, 7.079], [13.568, 11.92, 5.75], [2.839, 8.769, 6.373], [0.441, 8.18, 12.893], [5.725, 7.222, 12.251], [13.453, 6.106, 0.998], [13.484, 6.875, 5.636], [8.222, 4.848, 12.016], [2.936, 0.391, 7.076], [0.107, 1.485, 8.808], [10.385, 4.688, 11.114], [12.107, 1.627, 13.134], [13.672, 8.111, 2.341], [11.603, 6.471, 11.9], [4.184, 1.273, 12.44], [4.593, 10.231, 10.646], [9.17, 12.524, 9.551], [1.177, 3.395, 9.689], [6.179, 8.505, 7.294], [7.7, 13.363, 4.657], [4.947, 14.159, 6.062], [11.211, 6.264, 8.159], [6.34, 2.224, 12.285], [4.672, 8.272, 5.015], [7.005, 9.608, 2.106], [2.573, 13.45, 0.416], [10.401, 8.343, 1.331], [6.81, 11.826, 1.329], [4.082, 11.879, 3.296], [13.25, 4.494, 2.623], [12.333, 7.503, 9.715], [13.768, 11.264, 3.517]], "Si": [[12.361, 13.966, 12.952], [10.284, 3.314, 2.308], [11.924, 0.938, 5.788], [14.312, 2.058, 13.42], [7.823, 3.365, 0.757], [4.036, 1.806, 2.482], [4.503, 4.383, 1.178], [10.551, 13.67, 10.957], [14.139, 2.284, 6.727], [0.652, 14.337, 14.29], [4.307, 14.059, 3.87], [9.511, 14.618, 8.545], [7.833, 7.218, 6.589]]}}, "run_times": ["melt and quench on a learned NEP in LAMMPS, and an anneal on PET-MAD-S 1.6, 6 runs (100 atoms): 1,001 to 1,300 s each on 4 vCPUs (AMD EPYC).", "r²SCAN+rVV10 relaxation in VASP, 6 runs (100 atoms): 644 to 3,595 s each on 16 vCPUs (AMD EPYC, Intel Xeon).", "r²SCAN response to a field in VASP, 4 runs (100 atoms): 1,930 to 2,475 s each on 16 vCPUs (AMD EPYC).", "r²SCAN+rVV10 force constants in VASP, 4 runs (100 atoms): 571 to 1,248 s each on 16 vCPUs (AMD EPYC, Intel Xeon).", "r²SCAN+rVV10 elastic constants in VASP, 6 runs (100 atoms): 1,049 to 1,525 s each on 16 vCPUs (AMD EPYC).", "HSE06 levels in VASP, 4 runs (100 atoms): 185 to 343 s each on 16 vCPUs (AMD EPYC).", "r²SCAN optical spectrum in VASP, 4 runs (100 atoms): 672 to 1,156 s each on 16 vCPUs (AMD EPYC)."]}